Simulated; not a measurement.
{"formula": "V2NiPt5", "space_group": "Pbam", "property": "Bader charges", "method": {"name": "r²SCAN, with Bader's analysis of the density", "program": "our DFT code", "known_error": "In our tests on over 100 crystals, our DFT code's and VASP's mean charges of an element differed by 0.01 e in the median, and by about 0.3 e at most, in perchlorates, where our DFT code's match a calculation with all the electrons."}, "notes": ["Sites are numbered by element in the order of the structure's list, and are given only where an element's atoms differ by 0.05 e or more.", "A Bader charge is not an oxidation state: in a salt it's usually smaller, and in an alloy it also counts how the atoms share the space.", "Our own script averages the atoms' charges, and gives any maximum of the density on a bond between two like atoms of a non-metal or metalloid to those atoms.", "Electrons between the atoms, as in an electride, count as an atom's unless the density has a maximum there.", "The values leave out spin–orbit coupling.", "The remaining notes are on the crystal's structure and ground state.", "r²SCAN can give a metal moments that are too large, or that the real one lacks, and can choose the wrong order."], "structure": {"cell": {"a": 5.439, "b": 10.853, "c": 3.866}, "sites": [["V", "4g", 0.2439, 0.3749, 0], ["Ni", "2b", 0, 0, 0.5], ["Pt", "2d", 0, 0.5, 0.5], ["Pt", "4g", 0.2337, 0.1178, 0], ["Pt", "4h", 0.0126, 0.7538, 0.5]], "relaxed_in": "r²SCAN", "starting_structure": "a calculated one from the Alexandria database"}, "values": {"mean_charges_e": {"V": 1.37, "Ni": 0.19, "Pt": -0.59}, "charges_of_unlike_sites_e": {"Pt1": -0.59, "Pt2": -0.61, "Pt3": -0.56}, "mean_basin_volumes_Å3": {"V": 9.2, "Ni": 10.8, "Pt": 17.0}}, "ground_state": {"method": "r²SCAN", "program": "our DFT code", "energy_above_hull_meV_per_atom": 26, "magnetic_order": "ferrimagnetic"}, "run_times": {"this_property": ["Our DFT code, r²SCAN single point with Bader charges (16 atoms, 420 k-points, spin-polarised): 3.6 min on 16 vCPUs (Intel Xeon)."]}}